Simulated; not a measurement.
{"formula": "RbVSe2", "space_group": "Fddd", "property": "magnetic ground state among collinear orders", "method": {"name": "r²SCAN+rVV10", "program": "dft", "known_error": "On insulators without a U in our tests, it told rightly whether a magnet has a net moment or is an antiferromagnet in 124 of 135, missed measured ordered moments by 0.4 μB on average, and gave an order to 9 of 22 that really have none. Its competing phases and elements may have used one too. Put on one zero, their energies agreed within 0.13 meV per atom in nine of ten, but about one magnetic run in fifty ended in another state."}, "notes": ["The moments are spins alone, and a site's is that within a sphere whose radius is about 0.4 of its atom's shortest bond.", "A label such as V1 counts that element's sites, in the structure's order.", "Without a U, the gap in r²SCAN+rVV10 of a compound with moments on an open d shell can be several times too narrow."], "caution": "Some of these results are doubtful; see the notes after them.", "structure": {"origin_choice": 2, "cell": {"a": 5.937, "b": 13.489, "c": 24.203}, "sites": [["Rb", "16g", 0.125, 0.125, 0.3023], ["V", "8a", 0.125, 0.125, 0.125], ["V", "8b", 0.125, 0.125, 0.625], ["Se", "32h", 0.1211, 0.2756, 0.429]], "relaxed_in": "r²SCAN+rVV10", "starting_structure": "a calculated one from the Materials Project"}, "values": {"magnetic_order": "antiferromagnetic", "kind_of_order_is_decided_in_this_method": true, "net_moment_μB_per_formula_unit": 0.0, "site_moments_μB": {"V1": [1.26, -1.26], "V2": [1.63, -1.63], "Se": [0.08, -0.08, 0.0]}, "list_of_orders": [{"order": "the ground state's order (spins opposed in half of the V1–V2 pairs at 2.97 Å, half at 6.74 Å, 1/4 of the V1–V1 pairs at 7.08 Å and 1/4 of the V1–V2 pairs at 7.08 Å)", "energy_meV_per_magnetic_atom": -41}, {"order": "spins opposed in half of the V1–V2 pairs at 2.97 Å, half at 6.74 Å, 1/4 of the V1–V1 pairs at 7.08 Å and 3/4 of the V1–V2 pairs at 7.08 Å", "energy_meV_per_magnetic_atom": -40}, {"order": "spins opposed in half of the V1–V2 pairs at 2.97 Å, half at 6.74 Å, 3/4 of the V1–V1 pairs at 7.08 Å and 3/4 of the V1–V2 pairs at 7.08 Å", "energy_meV_per_magnetic_atom": -40}, {"order": "parallel spins", "energy_meV_per_magnetic_atom": 0}, {"order": "spins opposed in all of the V1–V2 pairs at 2.97 Å, all at 6.74 Å, none of the V1–V1 pairs at 7.08 Å and all of the V1–V2 pairs at 7.08 Å", "energy_meV_per_magnetic_atom": 21}]}, "ground_state": {"method": "r²SCAN+rVV10", "program": "dft", "energy_above_hull_meV_per_atom": 64}, "notes_on_the_results": {"notes": ["By their coarse meshes of k-points, the list's energies can be several meV off.", "Spins are opposed in half of the V1–V2 pairs at 2.97 Å.", "This is the lowest state found from 15 collinear starts. The list's distances and energies, per V, are from rougher runs with fewer k-points, on one structure close to the final one. With the two compared states relaxed and with the full k-points, this state lies 49 meV per V below parallel spins. The list leaves out further states, from +4.6 up. In the list, the state at 0 is a metal.", "In its magnetic order, a distortion strains the crystal by up to 0.3% and shifts atoms by up to 0.09 Å, which is averaged out in the structure that is given."]}}